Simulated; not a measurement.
{"formula": "SnTe", "space_group": "R3m", "property": "Raman spectrum", "method": {"name": "harmonic modes at Γ, from force constants by displacements in r²SCAN+rVV10, and Born charges and Raman tensors by perturbation theory in r²SCAN, with Placzek's formula for a powder's areas at 532 nm and 300 K, off resonance", "program": "The DFT code, with our own scripts for the modes, their symmetries and their areas", "known_error": "In our tests on 40 insulators, half of 110 measured Raman lines were met within 1.4%, and nine in ten within 7%."}, "notes": ["Strongest means of largest area. Widths aren't calculated, and a narrow line may stand taller.", "The values leave out spin–orbit coupling.", "The remaining notes are on the crystal's structure and ground state.", "The ground state's two gaps alone don't show whether spin–orbit coupling has inverted the bands.", "With spin–orbit coupling a gap in r²SCAN+rVV10 is usually too narrow, unless the bands are inverted, so it needn't be nearer the real one than the gap without."], "caution": "Some of these results are doubtful; see the notes after them.", "values": {"lines_allowed_by_symmetry": 2, "strongest_line_cm-1": null, "strongest_line_percent_of_area": null, "strongest_line_efficiency_1e-9_per_cm_per_sr": null, "total_efficiency_1e-9_per_cm_per_sr": null, "lines": [{"frequency_cm-1": 38, "symmetry": "E", "area_percent_of_strongest": null, "kinetic_energy_and_motion": "Sn 52%, Te 48%"}, {"frequency_cm-1": 62, "symmetry": "A1", "area_percent_of_strongest": null, "kinetic_energy_and_motion": "Sn 52%, Te 48%"}], "optical_modes_by_where_symmetry_allows_them": {"Raman and infrared": "A1 + E"}, "mean_electronic_permittivity": null}, "structure": {"cell": {"a": 4.469, "c": 11.078}, "sites": [["Sn", "3a", 0, 0, 0], ["Te", "3a", 0, 0, 0.4852]], "relaxed_in": "r²SCAN+rVV10", "starting_structure": "a calculated one from the Open Quantum Materials Database"}, "ground_state": {"method": "r²SCAN+rVV10", "program": "dft", "energy_above_hull_meV_per_atom": 0, "magnetic_order": "none"}, "notes_on_the_results": {"notes": ["In r²SCAN+rVV10 the crystal has almost no gap, so any laser would be in resonance.", "In r²SCAN+rVV10 the least direct gap is only 0.24 eV, under our limit of 0.3 eV, below which the response to a field may not be converged.", "In r²SCAN+rVV10 the least direct gap is only 0.24 eV, under our limit of 0.7 eV, below which a response of third order depends strongly on the gap, and may not be converged. So the lines' areas, the permittivity and any longitudinal frequency are unsettled, and nothing that rests on them counts as a value.", "Its lines under 50 cm⁻¹ aren't counted among the strongest, in the shares or in the efficiencies. They lie close to the laser's own line, and their areas go nearly as the inverse square of an unsure frequency. As calculated, and in percent of the strongest line above 50 cm⁻¹, the area is 235 at 38 cm⁻¹.", "By the unsettled areas, the line of largest area above 50 cm⁻¹, at 62 cm⁻¹ and of symmetry A1, has an efficiency of 5578906 × 10⁻⁹ per cm and steradian.", "In the vibration at 62 cm⁻¹, with the largest move of an atom taken as 0.1 Å, the first-order changes of length include −0.11 to +0.12 Å for Sn–Te (3.08 to 3.27 Å long, and changing most at 3.27).", "With a least direct gap of only 0.24 eV in r²SCAN+rVV10, the Raman strengths are rough, and in our test a gap of 1.2 eV gave ZnO the wrong strongest line. They grow fast as a gap narrows, so any error in the gap shows in them, and a laser of 2.33 eV that is near the real gap, or above it, gives other strengths, by resonance.", "Polar modes are given at their transverse frequencies, with only the Raman area that is scattered within about 15 cm⁻¹ of those. Their longitudinal and oblique waves scatter at other frequencies, up to 121 cm⁻¹, and are left out of the lines, the total and the shares.", "A separate calculation of its harmonic spectrum, by frozen waves, found no imaginary mode at its own wavevectors.", "The remaining notes are on the crystal's structure and ground state.", "In r²SCAN+rVV10, a gap as narrow as this crystal's is often half the real one, or less."]}, "run_times": {"this_property": ["r²SCAN+rVV10 finite-difference Γ-point phonons with their ground state, 2 runs (2 atoms): 13 s (9×9×9 k-mesh) and 22 s (13×13×13 k-mesh) on 16 vCPUs (AMD EPYC).", "r²SCAN DFPT permittivity and Born charges with their ground state (2 atoms, 9×9×9 k-mesh, 18×18×18 k-mesh for the density and further k-points of its own for the field's response): 2.7 min on 4 vCPUs (AMD EPYC).", "r²SCAN DFPT Raman tensors and χ⁽²⁾ with their ground state (2 atoms, 5×5×5 k-mesh, 10×10×10 k-mesh for the density and further k-points of its own for the field's response): 4.0 min on 16 vCPUs (AMD EPYC).", "Together these used 85 vCPU-minutes."]}}